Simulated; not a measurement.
{"formula": "SrThBr6", "space_group": "Pmma", "property": "infrared spectrum", "method": {"name": "r²SCAN+rVV10, from the harmonic vibrations at Γ and the Born charges, with the response to a field in r²SCAN", "program": "dft", "known_error": "In our tests of r²SCAN on 200 measured infrared and Raman lines of 41 crystals, half of the frequencies were within 1.6% and nine in ten within 7%, soft ones worst, but no intensity was compared with a measurement."}, "notes": ["By symmetry, the optical modes are 8Ag + 2B1g + 8B2g + 6B3g, seen in Raman spectra alone; 7B1u + 5B2u + 7B3u, seen in infrared spectra alone; and 2Au, seen in neither.", "Only a few kinds of bond are examined in naming a mode's motion, so it may also stretch others.", "The lines are at their harmonic, transverse frequencies. Stability away from Γ wasn't calculated. Intensities are areas, averaged over directions and for a mole of the formula as it's written. A relative one has the largest as 100, and is null where symmetry forbids the line. Brackets give the direction of the field that is absorbed. Only the main shares of the kinetic energy are given.", "The values leave out spin–orbit coupling.", "The remaining notes are on the crystal's structure and ground state.", "The gap of a halide in r²SCAN+rVV10 is typically 25 to 35% too narrow, by our tests.", "With spin–orbit coupling a gap in r²SCAN+rVV10 is usually too narrow, so it needn't be nearer the real one than the gap without."], "structure": {"cell": {"a": 9.215, "b": 4.387, "c": 11.785}, "sites": [["Sr", "2e", 0.25, 0, 0.2379], ["Th", "2f", 0.25, 0.5, 0.7657], ["Br", "2e", 0.25, 0, 0.592], ["Br", "2f", 0.25, 0.5, 0.0487], ["Br", "4i", 0.0672, 0, 0.8638], ["Br", "4j", 0.0491, 0.5, 0.3483]], "relaxed_in": "r²SCAN+rVV10", "starting_structure": "a calculated one from the Materials Project"}, "values": {"infrared_active_lines": 19, "strongest_line_cm-1": 115, "its_intensity_km_per_mol": 280, "total_intensity_km_per_mol": 1020, "highest_polar_longitudinal_frequency_cm-1": 188, "lines": [{"frequency_cm-1": 31, "symmetry": "B2g", "relative_intensity": null, "raman_active": true, "kinetic_energy": "Br 55%, Th 32%"}, {"frequency_cm-1": 34, "symmetry": "B3g", "relative_intensity": null, "raman_active": true, "kinetic_energy": "Br 49%, Th 46%"}, {"frequency_cm-1": 46, "symmetry": "Ag", "relative_intensity": null, "raman_active": true, "kinetic_energy": "Th 64%, Br 34%"}, {"frequency_cm-1": 60, "symmetry": "B1u (∥ c)", "relative_intensity": 1, "raman_active": false, "kinetic_energy": "Br 44%, Th 29%, Sr 28%"}, {"frequency_cm-1": 62, "symmetry": "B3u (∥ a)", "relative_intensity": 0, "raman_active": false, "kinetic_energy": "Br 100%"}, {"frequency_cm-1": 64, "symmetry": "B2g", "relative_intensity": null, "raman_active": true, "kinetic_energy": "Br 98%"}, {"frequency_cm-1": 66, "symmetry": "B3g", "relative_intensity": null, "raman_active": true, "kinetic_energy": "Sr 43%, Br 40%, Th 17%"}, {"frequency_cm-1": 67, "symmetry": "Ag", "relative_intensity": null, "raman_active": true, "kinetic_energy": "Br 55%, Sr 45%"}, {"frequency_cm-1": 70, "symmetry": "B2u (∥ b)", "relative_intensity": 12, "raman_active": false, "kinetic_energy": "Th 45%, Sr 32%, Br 23%"}, {"frequency_cm-1": 79, "symmetry": "B2g", "relative_intensity": null, "raman_active": true, "kinetic_energy": "Br 87%"}, {"frequency_cm-1": 80, "symmetry": "B3u (∥ a)", "relative_intensity": 14, "raman_active": false, "kinetic_energy": "Br 76%, Th 24%"}, {"frequency_cm-1": 91, "symmetry": "B1g", "relative_intensity": null, "raman_active": true, "kinetic_energy": "Br 100%"}, {"frequency_cm-1": 92, "symmetry": "B3u (∥ a)", "relative_intensity": 20, "raman_active": false, "kinetic_energy": "Br 93%", "motion": "stretches Th–Br"}, {"frequency_cm-1": 92, "symmetry": "Ag", "relative_intensity": null, "raman_active": true, "kinetic_energy": "Br 88%", "motion": "stretches Sr–Br and Th–Br"}, {"frequency_cm-1": 92, "symmetry": "Au", "relative_intensity": null, "raman_active": false, "kinetic_energy": "Br 100%"}, {"frequency_cm-1": 94, "symmetry": "B3u (∥ a)", "relative_intensity": 19, "raman_active": false, "kinetic_energy": "Br 65%, Sr 35%"}, {"frequency_cm-1": 94, "symmetry": "B2u (∥ b)", "relative_intensity": 5, "raman_active": false, "kinetic_energy": "Br 98%"}, {"frequency_cm-1": 99, "symmetry": "B3g", "relative_intensity": null, "raman_active": true, "kinetic_energy": "Br 72%, Th 23%", "motion": "stretches Th–Br and Sr–Br"}, {"frequency_cm-1": 102, "symmetry": "B2g", "relative_intensity": null, "raman_active": true, "kinetic_energy": "Br 63%, Sr 36%"}, {"frequency_cm-1": 104, "symmetry": "B2g", "relative_intensity": null, "raman_active": true, "kinetic_energy": "Br 82%, Th 17%", "motion": "stretches Th–Br"}, {"frequency_cm-1": 107, "symmetry": "B3g", "relative_intensity": null, "raman_active": true, "kinetic_energy": "Br 95%", "motion": "stretches Th–Br"}, {"frequency_cm-1": 114, "symmetry": "B1u (∥ c)", "relative_intensity": 3, "raman_active": false, "kinetic_energy": "Br 97%"}, {"frequency_cm-1": 115, "symmetry": "B2u (∥ b)", "relative_intensity": 100, "raman_active": false, "kinetic_energy": "Br 64%, Sr 22%", "motion": "stretches Th–Br and Sr–Br"}, {"frequency_cm-1": 121, "symmetry": "Ag", "relative_intensity": null, "raman_active": true, "kinetic_energy": "Br 81%, Sr 18%"}, {"frequency_cm-1": 123, "symmetry": "B1u (∥ c)", "relative_intensity": 49, "raman_active": false, "kinetic_energy": "Sr 46%, Br 43%", "motion": "stretches Sr–Br"}, {"frequency_cm-1": 124, "symmetry": "B2u (∥ b)", "relative_intensity": 40, "raman_active": false, "kinetic_energy": "Br 73%, Sr 23%", "motion": "stretches Sr–Br"}, {"frequency_cm-1": 125, "symmetry": "B3u (∥ a)", "relative_intensity": 11, "raman_active": false, "kinetic_energy": "Br 93%"}, {"frequency_cm-1": 125, "symmetry": "B2g", "relative_intensity": null, "raman_active": true, "kinetic_energy": "Br 88%"}, {"frequency_cm-1": 129, "symmetry": "B1g", "relative_intensity": null, "raman_active": true, "kinetic_energy": "Br 100%", "motion": "stretches Th–Br"}, {"frequency_cm-1": 131, "symmetry": "Au", "relative_intensity": null, "raman_active": false, "kinetic_energy": "Br 100%", "motion": "stretches Th–Br"}, {"frequency_cm-1": 132, "symmetry": "Ag", "relative_intensity": null, "raman_active": true, "kinetic_energy": "Br 95%", "motion": "stretches Sr–Br and Th–Br"}, {"frequency_cm-1": 132, "symmetry": "B3g", "relative_intensity": null, "raman_active": true, "kinetic_energy": "Br 61%, Sr 36%", "motion": "stretches Sr–Br"}, {"frequency_cm-1": 133, "symmetry": "B1u (∥ c)", "relative_intensity": 7, "raman_active": false, "kinetic_energy": "Br 88%", "motion": "stretches Sr–Br and Th–Br"}, {"frequency_cm-1": 139, "symmetry": "B3g", "relative_intensity": null, "raman_active": true, "kinetic_energy": "Br 82%", "motion": "stretches Th–Br"}, {"frequency_cm-1": 141, "symmetry": "B3u (∥ a)", "relative_intensity": 56, "raman_active": false, "kinetic_energy": "Br 68%, Sr 28%", "motion": "stretches Sr–Br"}, {"frequency_cm-1": 144, "symmetry": "B2g", "relative_intensity": null, "raman_active": true, "kinetic_energy": "Br 64%, Sr 36%", "motion": "stretches Sr–Br"}, {"frequency_cm-1": 145, "symmetry": "B1u (∥ c)", "relative_intensity": 0, "raman_active": false, "kinetic_energy": "Br 91%"}, {"frequency_cm-1": 148, "symmetry": "B2u (∥ b)", "relative_intensity": 4, "raman_active": false, "kinetic_energy": "Br 82%", "motion": "stretches Sr–Br and Th–Br"}, {"frequency_cm-1": 154, "symmetry": "B1u (∥ c)", "relative_intensity": 14, "raman_active": false, "kinetic_energy": "Br 79%, Th 20%", "motion": "stretches Th–Br"}, {"frequency_cm-1": 154, "symmetry": "B3u (∥ a)", "relative_intensity": 7, "raman_active": false, "kinetic_energy": "Br 46%, Th 34%, Sr 20%", "motion": "stretches Th–Br"}, {"frequency_cm-1": 154, "symmetry": "Ag", "relative_intensity": null, "raman_active": true, "kinetic_energy": "Br 93%"}, {"frequency_cm-1": 169, "symmetry": "B2g", "relative_intensity": null, "raman_active": true, "kinetic_energy": "Br 64%, Th 27%", "motion": "stretches Th–Br"}, {"frequency_cm-1": 171, "symmetry": "Ag", "relative_intensity": null, "raman_active": true, "kinetic_energy": "Br 60%, Th 27%", "motion": "stretches Th–Br"}, {"frequency_cm-1": 172, "symmetry": "B1u (∥ c)", "relative_intensity": 0, "raman_active": false, "kinetic_energy": "Br 99%", "motion": "stretches Th–Br"}, {"frequency_cm-1": 179, "symmetry": "Ag", "relative_intensity": null, "raman_active": true, "kinetic_energy": "Br 94%", "motion": "stretches Th–Br"}]}, "ground_state": {"method": "r²SCAN+rVV10", "program": "dft", "energy_above_hull_meV_per_atom": 32, "magnetic_order": "none"}, "notes_on_the_results": {"notes": ["The Born charges, as means over directions and each element's atoms, are 2.64 for Sr, 5.10 for Th and −1.29 for Br. A line's dipole needn't follow from the mean Born charges, since their principal values run from 2.14 to 3.14 for Sr, from 3.90 to 6.68 for Th and from −2.10 to −0.41 for Br."]}, "run_times": {"this_property": ["r²SCAN+rVV10 finite-difference Γ-point phonons with their ground state (16 atoms, 36 k-points): 1.8 min on 16 vCPUs (AMD EPYC).", "r²SCAN DFPT permittivity and Born charges with their ground state (16 atoms, 36 k-points, further k-points of its own for the field's response): 12 s on 16 vCPUs (AMD EPYC).", "Together these used 32 vCPU-minutes."]}}